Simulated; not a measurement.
{"material": "amorphous SiO₂/largely crystalline HfO₂ with an oxide layer of 75% Al and 25% Zr", "family": "dipole layers between amorphous silica and largely crystalline hafnia", "design": {"dopant": "Al", "codopant": "Zr", "share": 25}, "added_cations_1e14_per_cm2": {"Al": 5.44, "Zr": 1.81}, "method": "Learned potentials made this structure. NEP89 quenched the two films, and PET-MAD relaxed them, and then, with every mass set to 25 u, melted the middle of the stack at 5000 K, held it at 3200 K for 4.5 ps, cooled it to 1400 K in 9 ps and then to 100 K, and relaxed it. r²SCAN at 500 eV (PAW, Γ point, dipole correction) then relaxed it for up to 12 steps, towards 0.12 eV/Å. Atoms tagged 0 stayed where the potentials put them, and those tagged 2 moved as one body. The undoped stacks' and crystalline oxides' values were calculated beforehand in the DFT code, with the same PAW files. A threshold shift is the vacuum step of a blank, which is the same stack with a layer of HfO₂, less this stack's.", "check_against_measurements": "This method missed its check: for six elements, differences between mean shifts were 0.32 V off, where 0.25 was allowed and predicting no change gives 0.44. That supports a large change's direction, and not its size. The other quantities are unchecked. Measured with Al alone, in other stacks: +40 mV for each 10¹⁴/cm² (Suarez-Segovia et al., IEEE Electron Device Letters), and +0.12 V for 0.56 nm of its oxide (Zheng et al., IEEE Transactions on Electron Devices, 2022). No measured shift was compared for Zr.", "limits": "There is no silicon channel, gate metal or fixed charge, and the layer was put at the interface by hand. The potentials have no explicit long-range electrostatics. PET-MAD's energies favour large dipoles more than r²SCAN's do, so it probably exaggerates differences between layers. The slab's free faces can set its gap. The melt's height is fixed by an assumed volume for each oxide, which the added thickness mostly repeats.", "note": "This is one small glass. Its step scatters from glass to glass by 0.6 to 1.2 V, depending on the layer, so only the mean of many is a prediction. A state's shares are as the DFT code divides it among the atoms, and another division would give other shares.", "zero_of_the_shifts": "The blank only adds HfO₂ to HfO₂, which should shift nothing, yet its vacuum step lies 0.26 ± 0.05 V from that of the stack with no layer, for an unknown cause. So the zero of these shifts is unsure by about that much, and those from the blank were mostly more negative than the measured ones.", "threshold_shift_of_all_cells_V": {"mean": 0.137, "standard_error": 0.077, "cells": 126, "mean_from_the_stack_with_no_layer": 0.397}, "left_out_of_the_mean_because": "the gap was under 0.2 eV", "r2SCAN": {"vacuum_step_hafnia_less_silica_eV": -3.699, "slab_gap_eV": 0.041, "highest_filled_state_shares": {"O": 0.96, "Si": 0.04, "Hf": 0.0, "Al": 0.0, "Zr": 0.0}, "lowest_empty_state_shares": {"O": 0.4, "Si": 0.0, "Hf": 0.6, "Al": 0.0, "Zr": 0.0}, "threshold_shift_V": 1.314, "largest_force_left_eV_per_angstrom": 0.165, "dopants": {"Al": {"effective_coordination_number": 4.04, "oxygen_bond_angstrom": 1.791, "share_of_its_oxygens_on_Si": 0.25, "share_of_its_oxygens_on_Hf": 0.6}, "Zr": {"effective_coordination_number": 4.55, "oxygen_bond_angstrom": 2.063, "share_of_its_oxygens_on_Si": 0.4, "share_of_its_oxygens_on_Hf": 0.3}}, "Si_O_Si_bridges": 44, "oxygens_on_one_Si": 8, "O_O_bonds": 0}, "structure_from_the_learned_potentials": {"cell_angstrom": [10.5, 10.5, 29.0], "elements": "O Si Si Si O O O Si O O O Si Si O Si O Si Si Si O Si O O Si O O O Si Si O O O O O Si O O Si O O Si O O O O Si O O Si O O O O Si O Si O O O Si Si O O Si O O O O O O O O Hf O O Hf O O O O Hf O O Hf Hf O Hf O O O Hf O Hf O O O O O Hf O Hf O O O Hf O O Hf O O Hf Hf O O Hf O O O O Hf Hf O O O O Hf O Hf O O Hf O O O Hf O O O Hf O Hf O O Hf O Al O Zr O O O O Al O O Zr O O Al O Al Al Al O O", "tags": "111000111110010001101110010110011100010110000011001010110000011100100001212122111212211222111112212121112212111121222211221111222212112222221121111111111111111111111", "positions_angstrom": [[6.109, 1.794, 16.376], [3.708, 4.066, 11.565], [6.431, 7.288, 9.349], [1.159, 3.825, 6.134], [6.919, 7.622, 6.15], [6.469, 1.469, 6.371], [10.139, 4.104, 10.051], [9.092, 3.574, 11.173], [9.963, 0.151, 17.845], [8.297, 0.433, 15.222], [6.218, 9.004, 13.133], [8.874, 3.632, 6.459], [10.361, 4.846, 8.634], [1.208, 1.282, 12.958], [3.841, 4.795, 5.938], [1.033, 4.197, 7.72], [7.846, 0.888, 7.048], [8.257, 0.869, 10.17], [6.916, 8.854, 11.668], [4.77, 3.497, 5.539], [7.35, 6.032, 11.786], [9.865, 0.74, 10.252], [8.894, 3.06, 15.358], [8.081, 8.376, 7.033], [1.217, 0.791, 8.37], [7.932, 7.564, 11.928], [1.856, 8.238, 7.551], [6.131, 8.261, 14.58], [0.588, 10.433, 9.57], [8.982, 2.022, 6.753], [10.392, 9.069, 9.003], [4.661, 3.048, 12.371], [5.884, 8.324, 10.509], [4.177, 4.734, 14.786], [2.26, 1.358, 7.268], [3.602, 4.779, 7.537], [3.718, 9.927, 8.761], [2.17, 0.071, 12.259], [2.317, 4.683, 5.345], [8.049, 2.422, 10.695], [4.499, 1.697, 13.276], [7.567, 8.204, 8.593], [1.594, 2.268, 6.119], [10.159, 4.002, 5.508], [4.715, 6.122, 5.616], [6.066, 3.047, 6.422], [2.227, 8.439, 16.087], [7.588, 10.253, 11.168], [0.318, 7.854, 8.027], [0.245, 6.421, 8.8], [1.638, 10.218, 10.794], [8.157, 9.908, 6.492], [1.236, 3.576, 14.136], [4.162, 3.597, 8.479], [10.039, 2.946, 12.363], [4.791, 5.731, 13.662], [7.372, 3.883, 5.897], [3.384, 2.216, 8.08], [7.768, 0.681, 8.634], [3.17, 9.232, 7.385], [5.41, 7.195, 6.626], [4.078, 4.078, 10.01], [6.834, 5.976, 10.241], [1.134, 2.92, 12.667], [5.585, 6.609, 8.141], [2.811, 0.039, 6.491], [2.154, 3.515, 11.609], [9.612, 7.793, 6.906], [8.996, 4.578, 7.782], [4.389, 8.449, 6.694], [5.712, 3.369, 7.994], [3.822, 5.508, 12.33], [4.226, 0.074, 23.226], [2.004, 9.325, 13.26], [5.698, 0.075, 21.841], [3.371, 0.107, 19.563], [2.934, 8.831, 23.598], [8.218, 7.073, 21.647], [4.47, 6.978, 17.543], [7.076, 8.879, 19.967], [0.728, 1.794, 18.26], [8.222, 3.574, 21.648], [9.702, 1.772, 19.766], [4.226, 3.574, 23.229], [6.81, 5.327, 22.133], [4.404, 8.706, 19.548], [0.728, 5.16, 17.956], [5.693, 7.075, 21.839], [0.127, 1.824, 23.649], [0.127, 8.825, 23.652], [5.868, 2.002, 18.238], [9.58, 5.597, 16.681], [8.691, 3.572, 19.609], [7.178, 1.73, 19.882], [1.834, 5.223, 19.894], [2.973, 0.075, 21.64], [5.374, 8.823, 23.654], [1.867, 8.839, 19.982], [9.478, 3.574, 23.229], [4.901, 0.16, 18.149], [1.56, 5.328, 22.127], [1.886, 1.86, 19.965], [7.098, 5.37, 16.381], [9.549, 8.208, 16.935], [1.563, 1.826, 22.126], [0.442, 7.077, 21.836], [7.232, 7.23, 17.967], [6.813, 1.824, 22.134], [0.966, 2.001, 16.167], [2.1, 3.473, 17.879], [5.871, 8.92, 18.053], [8.446, 7.139, 19.626], [5.698, 3.575, 21.842], [7.112, 5.367, 19.913], [1.562, 8.827, 22.124], [0.447, 0.076, 21.835], [0.125, 5.326, 23.652], [5.372, 5.326, 23.655], [1.758, 7.086, 18.122], [3.323, 3.654, 19.547], [9.476, 7.075, 23.229], [8.224, 0.068, 21.648], [4.424, 5.444, 19.702], [7.553, 10.101, 17.757], [4.379, 1.928, 19.772], [8.53, 0.051, 19.517], [2.971, 3.577, 21.645], [9.481, 0.072, 23.228], [8.184, 5.327, 23.602], [8.187, 1.827, 23.604], [0.749, 8.931, 18.199], [2.931, 5.33, 23.598], [3.663, 0.657, 12.312], [7.43, 3.583, 18.044], [6.812, 8.825, 22.132], [2.966, 7.084, 21.643], [0.446, 3.577, 21.836], [2.934, 1.827, 23.597], [4.223, 7.076, 23.227], [5.375, 1.824, 23.655], [3.228, 7.058, 19.597], [1.994, 0.061, 18.079], [8.184, 8.824, 23.605], [5.971, 5.353, 18.122], [2.059, 5.443, 16.29], [1.471, 9.296, 14.851], [3.568, 2.034, 14.588], [10.083, 1.697, 14.784], [5.808, 9.412, 15.741], [9.716, 8.749, 19.6], [8.426, 4.845, 11.893], [5.912, 1.13, 13.692], [8.431, 4.172, 16.571], [7.57, 7.7, 15.061], [10.006, 3.475, 17.977], [2.686, 3.51, 15.566], [0.055, 10.12, 15.296], [4.766, 3.717, 17.926], [6.524, 0.616, 15.215], [6.282, 5.708, 12.981], [8.309, 6.867, 16.406], [2.942, 6.934, 16.566], [9.03, 9.863, 16.431], [4.844, 7.193, 14.487], [9.67, 5.533, 19.434]]}, "structure_after_r2SCAN": {"cell_angstrom": [10.5, 10.5, 29.0], "elements": "O Si Si Si O O O Si O O O Si Si O Si O Si Si Si O Si O O Si O O O Si Si O O O O O Si O O Si O O Si O O O O Si O O Si O O O O Si O Si O O O Si Si O O Si O O O O O O O O Hf O O Hf O O O O Hf O O Hf Hf O Hf O O O Hf O Hf O O O O O Hf O Hf O O O Hf O O Hf O O Hf Hf O O Hf O O O O Hf Hf O O O O Hf O Hf O O Hf O O O Hf O O O Hf O Hf O O Hf O Al O Zr O O O O Al O O Zr O O Al O Al Al Al O O", "tags": "111000111110010001101110010110011100010110000011001010110000011100100001212122111212211222111112212121112212111121222211221111222212112222221121111111111111111111111", "positions_angstrom": [[6.341, 1.757, 16.11], [3.738, 4.082, 11.478], [6.457, 7.259, 9.304], [1.159, 3.825, 6.134], [6.919, 7.622, 6.15], [6.469, 1.469, 6.371], [10.156, 4.103, 10.062], [9.134, 3.56, 11.187], [10.082, 0.141, 17.527], [8.4, 0.263, 14.905], [6.153, 8.938, 12.991], [8.874, 3.632, 6.459], [10.361, 4.846, 8.634], [1.352, 1.304, 12.88], [3.841, 4.795, 5.938], [1.033, 4.197, 7.72], [7.846, 0.888, 7.048], [8.285, 0.868, 10.146], [6.944, 8.833, 11.561], [4.77, 3.497, 5.539], [7.457, 6.052, 11.699], [9.889, 0.742, 10.252], [8.994, 2.936, 15.072], [8.081, 8.376, 7.033], [1.217, 0.791, 8.37], [8.012, 7.59, 11.858], [1.856, 8.238, 7.551], [6.138, 8.237, 14.428], [0.605, 10.419, 9.542], [8.982, 2.022, 6.753], [10.392, 9.069, 9.003], [4.746, 3.137, 12.314], [5.887, 8.245, 10.484], [4.434, 4.673, 14.69], [2.26, 1.358, 7.268], [3.602, 4.779, 7.537], [3.718, 9.927, 8.761], [2.324, 0.098, 12.127], [2.317, 4.683, 5.345], [8.082, 2.407, 10.747], [4.623, 1.707, 13.091], [7.567, 8.204, 8.593], [1.594, 2.268, 6.119], [10.159, 4.002, 5.508], [4.715, 6.122, 5.616], [6.066, 3.047, 6.422], [2.427, 8.356, 15.916], [7.614, 10.242, 11.138], [0.318, 7.854, 8.027], [0.245, 6.421, 8.8], [1.618, 10.164, 10.784], [8.157, 9.908, 6.492], [1.55, 3.745, 13.908], [4.162, 3.597, 8.479], [10.134, 2.923, 12.361], [4.862, 5.669, 13.516], [7.372, 3.883, 5.897], [3.384, 2.216, 8.08], [7.768, 0.681, 8.634], [3.17, 9.232, 7.385], [5.41, 7.195, 6.626], [4.186, 4.171, 9.972], [6.966, 5.952, 10.166], [1.257, 2.94, 12.552], [5.585, 6.609, 8.141], [2.811, 0.039, 6.491], [2.221, 3.46, 11.406], [9.612, 7.793, 6.906], [8.996, 4.578, 7.782], [4.389, 8.449, 6.694], [5.712, 3.369, 7.994], [3.802, 5.513, 12.281], [4.41, 0.074, 22.878], [2.354, 9.384, 13.184], [5.883, 0.075, 21.493], [3.504, 0.107, 19.218], [3.118, 8.831, 23.25], [8.403, 7.073, 21.299], [4.654, 7.015, 17.259], [7.233, 8.868, 19.649], [0.852, 1.788, 17.887], [8.406, 3.574, 21.3], [9.854, 1.791, 19.416], [4.411, 3.574, 22.881], [6.995, 5.327, 21.785], [4.528, 8.689, 19.263], [0.897, 5.213, 17.534], [5.878, 7.075, 21.491], [0.312, 1.824, 23.301], [0.311, 8.826, 23.304], [6.022, 1.987, 17.95], [9.745, 5.555, 16.273], [8.884, 3.618, 19.271], [7.324, 1.7, 19.568], [2.007, 5.173, 19.565], [3.157, 0.075, 21.292], [5.558, 8.823, 23.306], [2.043, 8.906, 19.644], [9.663, 3.574, 22.881], [5.066, 0.146, 17.872], [1.744, 5.329, 21.779], [2.034, 1.871, 19.61], [7.261, 5.315, 16.079], [9.624, 8.123, 16.726], [1.748, 1.826, 21.778], [0.627, 7.078, 21.488], [7.354, 7.176, 17.685], [6.998, 1.824, 21.786], [1.025, 1.934, 15.811], [2.237, 3.452, 17.503], [5.997, 8.88, 17.818], [8.652, 7.179, 19.278], [5.883, 3.575, 21.494], [7.285, 5.344, 19.603], [1.747, 8.827, 21.777], [0.632, 0.076, 21.488], [0.309, 5.326, 23.304], [5.556, 5.326, 23.307], [1.656, 7.066, 17.986], [3.465, 3.644, 19.196], [9.66, 7.075, 22.881], [8.409, 0.068, 21.3], [4.571, 5.448, 19.348], [7.703, 10.046, 17.452], [4.523, 1.928, 19.464], [8.694, 0.067, 19.19], [3.155, 3.577, 21.297], [9.665, 0.072, 22.88], [8.369, 5.327, 23.254], [8.372, 1.827, 23.256], [0.912, 8.922, 17.873], [3.115, 5.331, 23.25], [3.776, 0.772, 12.052], [7.588, 3.571, 17.747], [6.996, 8.825, 21.784], [3.151, 7.084, 21.295], [0.63, 3.577, 21.488], [3.119, 1.828, 23.25], [4.408, 7.077, 22.879], [5.559, 1.824, 23.307], [3.318, 7.036, 19.213], [2.149, 0.074, 17.709], [8.369, 8.824, 23.257], [6.15, 5.315, 17.839], [2.365, 5.536, 16.039], [1.69, 9.287, 14.71], [3.734, 1.958, 14.455], [10.109, 1.522, 14.474], [5.84, 9.409, 15.545], [9.882, 8.788, 19.327], [8.484, 4.834, 11.938], [6.04, 1.102, 13.437], [8.599, 4.109, 16.248], [7.568, 7.667, 14.868], [10.154, 3.491, 17.627], [2.87, 3.48, 15.367], [0.186, 9.969, 15.098], [4.914, 3.689, 17.604], [6.642, 0.564, 14.947], [6.32, 5.825, 12.867], [8.422, 6.801, 16.124], [3.479, 6.926, 15.887], [9.126, 9.766, 16.184], [4.764, 7.152, 14.441], [9.817, 5.546, 19.065]]}, "run_times": ["melt and quench of 2 cells with the learned potential PET-MAD, 64 runs (165 atoms): 2,112 to 6,407 s each on 4 vCPUs (AMD EPYC, Intel Xeon).", "r²SCAN relaxation, 128 runs (165 atoms): 99 to 1,020 s each on 16 vCPUs (AMD EPYC, Intel Xeon).", "HSE06 single point, 3 runs (165 atoms): 383 to 416 s each on 16 vCPUs (AMD EPYC)."]}